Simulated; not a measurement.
{"formula": "LaGaO3", "space_group": "R-3c", "property": "point defect", "of": {"defect": "Mg on La's site"}, "method": {"name": "DD-RSH-CAM supercell at one k-point, with the atoms held where r²SCAN left them after a search in PBEsol, and corrected for its size", "program": "VASP 6.6.1, with our DFT code for the band gap and the permittivities, and pydefect 0.10.1 for the correction", "known_error": "Four deep acceptors' levels were 0.4 to 1.2 eV deeper than measured."}, "notes": ["Charges from +1 to −1 were calculated, in a supercell of 60 atoms whose images lie 9.5 Å apart. There, at one mean-value k-point, away from Γ, VASP relaxed eight defect structures with PBEsol, and then, with r²SCAN, the best at each charge that the defect held. A relaxation stops, often at its first step in the second functional, once it is predicted to gain under 4 meV more in the first or 8 meV in the second, and that gain is counted. One that runs out of steps may have up to 50 meV left. The size correction (after Kumagai and Oba) uses a static permittivity of 25 to 42 by axis.", "In our tests on nine oxides of Zn, Cd or main-group metals, DD-RSH-CAM's gap was always wider than the measured one, by 0.7 eV on average. So this gap may be too wide, and levels may lie nearer one edge or both than is given.", "The remaining notes are on the crystal's structure and ground state.", "The gap in r²SCAN is typically 20 to 30% too narrow, by our tests."], "caution": "Some of these results are doubtful; see the notes after them.", "structure": {"cell": {"a": 5.531, "c": 13.351}, "sites": [["La", "6a", 0, 0, 0.25], ["Ga", "6b", 0, 0, 0], ["O", "18e", 0.4389, 0, 0.25]], "relaxed_in": "r²SCAN", "starting_structure": "a calculated one from the Materials Project"}, "values": {"host_band_gap_eV": 6.5, "stable_charges": [1, -1], "transition_levels": [{"charges": "+1/-1", "above_valence_band_eV": 1.68, "below_conduction_band_eV": 4.82}]}, "ground_state": {"method": "r²SCAN", "program": "our DFT code", "energy_above_hull_meV_per_atom": 0, "magnetic_order": "none"}, "notes_on_the_results": {"notes": ["VASP then ran DD-RSH-CAM on three of the defect's structures and on the perfect cell, with the atoms held. Those are the states that were stable in r²SCAN or might become so, and the hybrid hasn't tested any other charge. The valence-band top is the perfect cell's highest level, moved by r²SCAN's step from its k-point to the true top, and the gap of 6.5 eV is DD-RSH-CAM's by our DFT code. DD-RSH-CAM's share of exact exchange falls from 100% at short range to 22% at long range, which is the inverse of the crystal's electronic permittivity, and is half way between at 0.3 Å.", "As the Fermi level rises through the gap, the defect's charge goes from +1 to −1. (+1/−1) lies 1.68 eV above the valence-band top and 4.82 eV below the conduction-band bottom. It takes more than one electron at once (negative U), and there the charge 0 lies 0.34 eV higher.", "Counting from the valence-band top, the study from r²SCAN's energies, in HSE06's gap of 5.5 eV, has (+1/−1) at 0.87 eV. That puts (+1/−1) 4.60 eV below HSE06's conduction-band bottom.", "At a charge of −1, it has 6 O at 2.08 to 2.95 Å, where La had 9 O at 2.43 to 2.76 Å (of which 3 O are now 2.97 to 3.06 Å away). At a charge of +1, it has 6 O at 2.05 to 2.84 Å, where La had 9 O at 2.43 to 2.76 Å (of which 3 O are now 3.08 to 3.17 Å away), and lies 0.6 Å off the site, and one O atom has moved 1.3 Å towards the defect's site.", "At a charge of +1, DD-RSH-CAM leaves a force of 1.2 eV/Å, net of any in the perfect cell, on an atom, so that state might gain up to some tenths of an eV by relaxing.", "Much of the conduction-band bottom lies on La, whose 4f levels r²SCAN misplaces, so the defect's levels are less sure than usual.", "Places off the site weren't searched at a charge of −1, and so small an ion may lie lower at one. This Mg has no valence electron left to give once the defect's charge is −1, so at +1 the further holes are on the host's atoms, some of which may have formed a new bond. Only the nearest neighbours are listed, so longer bonds may be left out.", "Another form of this crystal is 1 meV per atom lower, so this one may be unstable to a distortion that this supercell can't hold."]}, "run_times": {"this_property": ["Our DFT code, r²SCAN DFPT permittivity and Born charges with their ground state (10 atoms, 80 k-points, further k-points of its own for the field's response): 11 s on 4 vCPUs (AMD EPYC 9R45).", "Our DFT code, RPA@r²SCAN dielectric matrix at one q-point with its ground state (10 atoms, 4 k-points, 1,058 empty bands, 150 eV screening cutoff): 8 s on 16 vCPUs (AMD EPYC).", "Our DFT code, DD-RSH-CAM single point (10 atoms, 50 k-points): 18 s on 16 vCPUs (AMD EPYC).", "Our DFT code, DD-RSH-CAM's screened stand-in single point with band energies (10 atoms, 50 k-points, bands at 1 k-point): 22 s on 16 vCPUs (AMD EPYC).", "Our DFT code, r²SCAN single point (10 atoms, 80 k-points): 5 s on 4 vCPUs (AMD EPYC).", "Our DFT code, HSE06 single point with band energies (10 atoms, 50 k-points, bands at 1 k-point): 29 s on 16 vCPUs (AMD EPYC).", "Our DFT code, r²SCAN single point with band energies (10 atoms, 243 k-points, bands at 4 k-points): 6 s on 4 vCPUs (AMD EPYC).", "Our DFT code, r²SCAN DFPT Γ-point phonons, permittivity and Born charges with their ground state (10 atoms, 80 k-points, further k-points of its own for the field's response): 20 s on 16 vCPUs (AMD EPYC).", "pydefect, finite-size charge corrections, 19 runs: 2 to 3 s each on 4 vCPUs, summing to 47 s.", "Its runs, timed or not, include those on the perfect crystal, and the semilocal search for the defect's structures."]}}